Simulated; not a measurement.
{"formula": "CoRh2Ga4", "space_group": "R-3m", "property": "electric field gradients and quadrupole couplings", "method": {"name": "r²SCAN", "program": "dft", "known_error": "In our tests on 74 crystals, none a known magnet or with a U, 83 quadrupole couplings lay typically 10% from the measured ones, but small ones can be far off, and in four salts with nearly degenerate d orbitals Fe's Mössbauer splittings were mostly 1.6 to 3 times too large."}, "notes": ["The gradients are for atoms at rest. Vzz is the tensor's principal value of largest size. A coupling is the size of eQVzz/h, for the isotope's tabulated quadrupole moment Q (Stone, IAEA, INDC(NDS)-0833, 2021). A site's number counts its element's sites in the structure's order.", "The gradients are those of the magnetic state, whose order, uneven filling of the orbitals or slight distortion can give a site a gradient or an asymmetry that the structure's symmetry forbids. Where it makes a site's atoms differ, the largest is given. An NQR line leaves out the hyperfine field of that order, which would split it.", "The remaining notes are on the crystal's structure and ground state.", "r²SCAN puts the magnetic metals Cr, Fe and Co too low in energy beside many of their compounds, so one that has been made can seem unstable, most of all where that element is among its competing phases.", "r²SCAN can give a metal moments that are too large, or that the real one lacks, and can choose the wrong order."], "caution": "Some of these results are doubtful; see the notes after them.", "values": {"sites": {"Co": {"Vzz_1e21_V_per_m2": -0.73, "asymmetry": 0.6, "isotope": "59Co", "quadrupole_coupling_size_MHz": 7.41, "highest_NQR_line_MHz": 1.53}, "Rh": {"Vzz_1e21_V_per_m2": null}, "Ga1": {"Vzz_1e21_V_per_m2": -5.38, "asymmetry": 0.01, "Vzz_axis": "along c (along its bonds to Co and Rh)", "isotope": "69Ga", "quadrupole_coupling_size_MHz": 22.2, "highest_NQR_line_MHz": 11.1}, "Ga2": {"Vzz_1e21_V_per_m2": 5.35, "asymmetry": 0.01, "Vzz_axis": "along c (towards a neighbouring Rh)", "isotope": "69Ga", "quadrupole_coupling_size_MHz": 22.1, "highest_NQR_line_MHz": 11.1}}}, "structure": {"cell": {"a": 4.169, "c": 20.073}, "sites": [["Co", "3a", 0, 0, 0], ["Rh", "6c", 0, 0, 0.254], ["Ga", "6c", 0, 0, 0.1283], ["Ga", "6c", 0, 0, 0.3807]], "relaxed_in": "r²SCAN", "starting_structure": "a calculated one from the Alexandria database"}, "ground_state": {"method": "r²SCAN", "program": "dft", "energy_above_hull_meV_per_atom": 53, "magnetic_order": "antiferromagnetic"}, "notes_on_the_results": {"notes": ["In 10²¹ V/m², Vzz comes out as −0.32 (asymmetry 0.27) at Rh. That isn't given as a value, since it changes much with the k-points.", "By Löwdin's projections, Ga1's p orbital along the axis of Vzz holds 0.78 electrons, and the two across it 0.66 each on average; Ga2's p orbital along the axis of Vzz holds 0.66 electrons, and the two across it 0.78 each on average. These counts move charge from anions to cations, so they compare only between sites with like neighbours, and to about 0.03 electron. In our tests an imbalance of under 0.2 electron followed the gradient poorly.", "At Co, a coarser mesh of k-points may change the gradient by up to a quarter, or by 0.04 × 10²¹ V/m² where it is small.", "The remaining notes are on the crystal's structure and ground state.", "A non-collinear magnetic order, of which none was calculated, is likely to be lower.", "In its magnetic order, a distortion strains the crystal by up to 0.3% and shifts atoms by up to 0.01 Å, which is averaged out in the structure that is given."]}, "run_times": {"this_property": ["r²SCAN single point with electric field gradients, 2 runs (28 atoms, spin-polarised): 92 s (135 k-points) and 2.9 min (288 k-points) on 16 vCPUs (AMD EPYC).", "r²SCAN single point (28 atoms, 216 k-points, spin-polarised): 3.2 min on 16 vCPUs (AMD EPYC).", "Together these used 2.0 vCPU-hours."]}}